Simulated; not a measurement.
{"formula": "NaLiTeF6", "space_group": "P4_2nm", "property": "band gap", "method": {"name": "HSE06, without phonons or spin–orbit coupling, but for the values that name the coupling", "program": "dft"}, "notes": ["HSE06's band edges were sought on its k-mesh, at points where the ground state's bands lie at or near their edges, and where its own levels pointed to a narrower gap. So a place that symmetry doesn't fix is usually taken from those bands, and is only rough.", "The change that spin–orbit coupling makes to the gap is from HSE06 made self-consistent with it.", "Coordinates of k are in the reciprocal axes of the conventional cell."], "values": {"band_gap_eV": 5.39, "gap_type": "indirect, but nearly direct", "valence_top_at": "near k = (0.25, 0.25, 0)", "conduction_bottom_at": "R", "least_direct_gap_eV": 5.4, "least_direct_gap_at": "R", "band_gap_with_spin_orbit_eV": 5.16, "least_direct_gap_with_spin_orbit_eV": 5.17}, "structure": {"cell": {"a": 4.959, "c": 9.853}, "sites": [["Na", "2a", 0, 0, 0], ["Li", "2a", 0, 0, 0.3278], ["Te", "2a", 0, 0, 0.6639], ["F", "4c", 0.1845, 0.1845, 0.4966], ["F", "4c", 0.2039, 0.2039, 0.8167], ["F", "4c", 0.2031, 0.2031, 0.1767]], "relaxed_in": "r²SCAN", "starting_structure": "a calculated one from the Alexandria database"}, "ground_state": {"method": "r²SCAN", "program": "dft", "energy_above_hull_meV_per_atom": 104, "band_gap_eV": 4.48, "band_gap_with_spin_orbit_eV": 4.26, "magnetic_order": "none"}, "notes_on_the_results": {"on_the_method": {"known_error": "In our tests on ten ionic halides to which it gave 4 to 6 eV, HSE06 was 1.1 to 2.6 eV narrower than the measured band gap."}}, "run_times": {"this_property": ["HSE06 single point (18 atoms, 32 k-points): 21 s on 16 vCPUs (Intel Xeon).", "HSE06 single point with band energies (18 atoms, 18 k-points, bands at 4 k-points): 20 s on 16 vCPUs (Intel Xeon).", "HSE06+SOC single point with band energies (18 atoms, 18 k-points, bands at 4 k-points): 80 s on 16 vCPUs (AMD EPYC).", "Together these used 32 vCPU-minutes."]}}